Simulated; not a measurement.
{"formula": "BeI2", "space_group": "I4_1/acd", "property": "relaxed structure and formation energy", "method": {"name": "r²SCAN+rVV10", "program": "our DFT code", "known_error": "On compounds with a large volume per atom in our tests, it missed measured formation enthalpies by 0.06 eV per atom and volumes by 1.7% on average. Its competing phases and elements may have used any of our builds. Put on one zero, their energies agreed within 0.13 meV per atom in nine of ten, but about one magnetic run in fifty ended in another state."}, "notes": ["A learned potential took the relaxation's first steps, and DFT finished it. No distortion of lower symmetry was looked for, except any that an order of spins or orbitals brings, so the crystal may be unstable against one.", "The values with spin–orbit coupling rest on a further run, with no atom moved. All the others leave it out. In our tests on six compounds, our DFT code and VASP differed by 0.01 eV per atom on average in the coupling's effect on the formation energy.", "The hull is built from a list of measured and predicted phases of these elements, in the same method. Most of those were relaxed by a learned potential and then loosely by DFT, which in a few left the potential's cell as it was.", "A label such as I1 counts that element's sites, in the structure's order.", "The formation energy is relative to hcp Be and solid I₂.", "The list of phases keeps few compounds that are far from stable, so others may well be bound, and the lowest mixture would then be lower.", "The gap of a halide in r²SCAN+rVV10 is typically 25 to 35% too narrow, by our tests.", "With spin–orbit coupling a gap in r²SCAN+rVV10 is usually too narrow, so it needn't be nearer the real one than the gap without."], "caution": "Some of these results are doubtful; see the notes after them.", "values": {"formation_energy_eV_per_atom": -0.65, "energy_above_hull_meV_per_atom": 0, "cohesive_energy_eV_per_atom": 2.91, "band_gap_eV": 4.36, "gap_is_direct": true, "least_direct_gap_eV": 4.36, "density_g_per_cm3": 4.41, "volume_Å3_per_atom": 32.96, "magnetic_order": "none", "formation_energy_with_spin_orbit_eV_per_atom": -0.631, "band_gap_with_spin_orbit_eV": 4.02, "least_direct_gap_with_spin_orbit_eV": 4.02, "dimensions_of_bonding": 3, "is_polar": false, "nearest_neighbours_Å": {"Be–I": 2.4}, "neighbours": {"Be": "4 I at 2.40 to 2.43 Å [BeI₄ tetrahedron, angles 103 to 113°]", "I1": "2 Be at 2.41 Å (105° apart)", "I2": "2 Be at 2.43 Å (113° apart)", "I3": "2 Be at 2.40 and 2.42 Å (105° apart)"}, "shortest_distances_of_other_pairs_Å": {"Be–Be": 3.82}, "lowest_mixture_of_other_formulas": [{"formula": "I2", "share_of_atoms": 0.667}, {"formula": "Be", "share_of_atoms": 0.333}], "energy_above_that_mixture_meV_per_atom": -650}, "measured": ["Measured at an unlisted temperature: a = 12.190 Å and c = 21.325 Å (Zhurnal Neorganicheskoi Khimii 45, 1619, 2000; COD 1526855). The relaxed volume is 0.1% smaller. In the measured cell, the relaxed fractional coordinates put every atom within 0.04 Å of its measured place.", "Measured on BeI2 (phase not stated): cohesive energy 2.52 eV per atom (heats of formation).", "Measured on BeI2 (phase not stated): density 4.32 g/cm³ (298 K).", "Measured on BeI2 (phase not stated): density 4.33 g/cm³ (printed as specific gravity).", "Measured on BeI2 (phase not stated): density 4.325 g/cm³.", "Measured on BeI2 (phase not stated): formation enthalpy -192.6 kJ/mol.", "Measured on BeI2 (phase not stated): formation enthalpy -192.5 kJ/mol (298.15 K).", "Measured on BeI2 (phase not stated): formation enthalpy -189 kJ/mol (298 K).", "Measured: volume 33.01 Å³/atom (diffraction)."], "structure": {"origin_choice": 2, "cell": {"a": 12.158, "c": 21.407}, "sites": [["Be", "32g", 0.0964, 0.1258, 0.3119], ["I", "16d", 0, 0.25, 0.0071], ["I", "16e", 0.2075, 0, 0.25], ["I", "32g", 0.0263, 0.0191, 0.8758]], "relaxed_in": "r²SCAN+rVV10", "before_relaxation": {"source": "a measured one from the Crystallography Open Database", "space_group": "I4_1/acd", "origin_choice": 2, "cell": {"a": 12.19, "c": 21.325}, "sites": [["Be", "32g", 0.094, 0.127, 0.3118], ["I", "16d", 0, 0.25, 0.0073], ["I", "16e", 0.2057, 0, 0.25], ["I", "32g", 0.0277, 0.0202, 0.8757]]}}, "notes_on_the_results": {"notes": ["Through its 4 I, Be shares corners with 4 Be (Be–I–Be 105 to 113°).", "Another structure of this formula, a measured one (COD 1526852) in space group Ibam, lies 13 meV per atom above the crystal.", "Not all of this formula's structures in our list were calculated, and another may lie nearer to the crystal in energy than the one that is 13 meV per atom higher.", "The relaxed crystal is itself among the listed phases, one from the Materials Project, and the Materials Project or the COD lists a sample in its space group.", "No moments survive from a start with parallel spins.", "The band gap is direct, at Γ.", "Its band edges weren't searched for again with spin–orbit coupling, so its gap with that may be too wide."]}, "run_times": {"relaxation_and_ground_state": ["The learned potential PET-MAD, first guess at the structure, which DFT may not use (48 atoms): 15 s on 4 vCPUs (AMD EPYC).", "Our DFT code, r²SCAN+rVV10 single point, 3 runs (48 atoms): from 10 s (9 k-points) to 20 s (2×2×2 k-mesh, spin-polarised) on 16 vCPUs (AMD EPYC), summing to 46 s.", "Our DFT code, r²SCAN+rVV10 relaxation (48 atoms, 2×2×2 k-mesh, 5 steps): 26 s on 16 vCPUs (AMD EPYC).", "Our DFT code, r²SCAN+rVV10 single point with band energies, 3 runs (48 atoms, 2×2×2 k-mesh): from 13 s (bands at 4 k-points) to 23 s (bands at 15 k-points) on 16 vCPUs (AMD EPYC), summing to 52 s.", "Our DFT code, r²SCAN+rVV10+SOC single point with band energies (48 atoms, 9 k-points, bands at 8 k-points): 56 s on 16 vCPUs (AMD EPYC).", "Together these used 49 vCPU-minutes."]}}